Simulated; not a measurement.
{"material": "amorphous Al₀.₉Ta₀.₁O₁.₆ on InAs", "family": "amorphous insulators on silicon, germanium and other cubic channels", "design": {"channel": "InAs", "host": "Al", "guest": "Ta", "share": 0.1, "nitrogen": 0}, "what": "one periodic stack of amorphous Al₀.₉Ta₀.₁O₁.₆ and InAs(001), with two interfaces", "formula": "Al63In48Ta7As40O124", "method": "A stack is periodic, with two abrupt interfaces on InAs(001), and has no native oxide, interlayer, hydrogen or fixed charge. Both of the channel's faces end in In. The insulator has just enough extra anions to take the electrons of the faces' cut bonds. The insulator was melted and quenched between the faces by the learned potential PET-MAD, with every mass set to 25 u, under restraints that keep the channel whole, its back bonds free of anions, the anions apart and the film unpolarised. Then r²SCAN relaxed it for up to about eight steps at one k-point, with the channel's inner planes held, and lined up the two sides by the potentials at their atoms. The insulator's edges are medians over 6 cells of the glass alone, which PET-MAD quenched and r²SCAN relaxed. They are from PBE0 with 1/ε∞ of exact exchange, in one snapshot of PET-MAD's zero-point and 300 K vibrations. The channel's edges are HSE06's at r²SCAN's lattice, with the valence edge raised as spin–orbit coupling raises r²SCAN's. The code is our DFT code, but for the channel's lattice and spin–orbit shift and the glass's ε∞, which are VASP's.", "check_against_measurements": {"summary": "This method failed its check, against internal photoemission from one group on 12 channels and photoemission from seven groups on silicon. Between channels, a change in the insulator's conduction edge over the channel's valence edge was 0.68 eV off (root mean square), where 0.5 was allowed and predicting no change gives 0.70. A change of insulator was 0.69 eV off for electrons, against 0.64, and 0.87 for holes, against 0.92. Without silica, both were about twice as far off as predicting no change. Against internal photoemission, the conduction edges of insulators other than silica lay 0.5 eV too low on silicon, on average, and 0.5 eV too high on germanium. Barriers for holes were 0.7 eV too high on average, and Al₂O₃'s and HfO₂'s on silicon 0.9 to 2.3 eV too high. Nine of the alloy channels weren't compared, SiGe among them. The channel's gap, which the barrier for electrons subtracts, is unchecked, as are the density, the permittivity and the bonds.", "properties": {}}, "caveats": ["The potential feels no long-range field, and it sets where the ions near the interface end up, and so the interface's dipole. Melting eight pairs again in r²SCAN moved their mean barriers by up to 0.7 eV, and the standard errors leave that out.", "A stack has a gap if r²SCAN gives it over 0.3 eV at its one k-point. The others are averaged in, and the mean is unsound if they are the majority.", "By our own rule, a cell is partly crystallised if its cations' strongest Bragg peak is over half a perfect crystal's. Glassy ones have 0.15 to 0.4 of it, and some lie between.", "The hybrid's gaps of these glasses can miss those of real films by about 2 eV either way. Silica's is 9.9 eV against a measured 8.9 (Afanas'ev and Stesmans, 2000)."], "against_photoemission": "This very pair wasn't compared. In the check's Al₂O₃ on InAs, the insulator's conduction edge over the channel's valence edge is 0.26 eV above one group's measured value, and the barrier for holes is 0.80 eV above what follows from that group's gap of the insulator. This design may miss by another amount.", "this_stack": {"electron_barrier_ev": 4.446, "hole_barrier_ev": 2.475, "r2scan_gap_at_one_k_point_ev": 1.179}, "mean_of_all_stacks": {"electron_barrier_ev": 3.912, "hole_barrier_ev": 3.007, "percent_with_a_gap": 100.0}, "partly_crystallised": false, "strongest_bragg_peak_of_the_cations": 0.149, "mean_atom_of_the_channel_faces": {"bonds_to_insulator_anions": 2.25, "bonds_to_insulator_cations": 0.5, "bonds_along_the_face": 0.0, "share_with_under_four_bonds": 0.0}, "largest_force_left_ev_angstrom": 0.111, "quench_ps": 13.8, "structure_from_learned_potential": {"lattice_angstrom": [[12.219, 0.0, 0.0], [0.0, 12.219, 0.0], [0.0, 0.0, 33.172]], "sites_fractional": [["In", 0.9813, 0.0089, 0.4643], ["In", 0.1697, 0.2472, 0.4735], ["In", 0.9899, 0.514, 0.4425], ["In", 0.2582, 0.7792, 0.4382], ["In", 0.4642, 0.0139, 0.453], ["In", 0.7851, 0.2843, 0.4883], ["In", 0.5449, 0.5488, 0.4577], ["In", 0.7503, 0.7906, 0.4548], ["As", 0.1251, 0.3752, 0.4113], ["As", 0.3535, 0.1637, 0.4178], ["As", 0.1061, 0.8989, 0.4093], ["As", 0.3857, 0.6278, 0.4122], ["As", 0.6444, 0.3794, 0.4245], ["As", 0.8689, 0.1497, 0.4204], ["As", 0.612, 0.8992, 0.4106], ["As", 0.8627, 0.6501, 0.4092], ["In", 0.9961, 0.244, 0.3678], ["In", 0.2572, 0.016, 0.3692], ["In", 0.0038, 0.7575, 0.365], ["In", 0.2577, 0.5007, 0.3674], ["In", 0.506, 0.2594, 0.3724], ["In", 0.7587, 0.0148, 0.3701], ["In", 0.508, 0.7579, 0.3658], ["In", 0.7463, 0.4979, 0.3687], ["As", 0.125, 0.125, 0.3223], ["As", 0.375, 0.375, 0.3223], ["As", 0.125, 0.625, 0.3223], ["As", 0.375, 0.875, 0.3223], ["As", 0.625, 0.125, 0.3223], ["As", 0.875, 0.375, 0.3223], ["As", 0.625, 0.625, 0.3223], ["As", 0.875, 0.875, 0.3223], ["In", 0.0, 0.0, 0.2763], ["In", 0.25, 0.25, 0.2763], ["In", 0.0, 0.5, 0.2763], ["In", 0.25, 0.75, 0.2763], ["In", 0.5, 0.0, 0.2763], ["In", 0.75, 0.25, 0.2763], ["In", 0.5, 0.5, 0.2763], ["In", 0.75, 0.75, 0.2763], ["As", 0.125, 0.375, 0.2302], ["As", 0.375, 0.125, 0.2302], ["As", 0.125, 0.875, 0.2302], ["As", 0.375, 0.625, 0.2302], ["As", 0.625, 0.375, 0.2302], ["As", 0.875, 0.125, 0.2302], ["As", 0.625, 0.875, 0.2302], ["As", 0.875, 0.625, 0.2302], ["In", 0.0, 0.25, 0.1842], ["In", 0.25, 0.0, 0.1842], ["In", 0.0, 0.75, 0.1842], ["In", 0.25, 0.5, 0.1842], ["In", 0.5, 0.25, 0.1842], ["In", 0.75, 0.0, 0.1842], ["In", 0.5, 0.75, 0.1842], ["In", 0.75, 0.5, 0.1842], ["As", 0.125, 0.125, 0.1381], ["As", 0.375, 0.375, 0.1381], ["As", 0.125, 0.625, 0.1381], ["As", 0.375, 0.875, 0.1381], ["As", 0.625, 0.125, 0.1381], ["As", 0.875, 0.375, 0.1381], ["As", 0.625, 0.625, 0.1381], ["As", 0.875, 0.875, 0.1381], ["In", 0.005, 0.9955, 0.0958], ["In", 0.2608, 0.2409, 0.0962], ["In", 0.9909, 0.5098, 0.0942], ["In", 0.259, 0.738, 0.0924], ["In", 0.5109, 0.9945, 0.0915], ["In", 0.7523, 0.245, 0.0917], ["In", 0.5045, 0.4987, 0.0908], ["In", 0.7491, 0.7503, 0.0931], ["As", 0.1322, 0.3769, 0.0604], ["As", 0.3861, 0.1266, 0.0485], ["As", 0.1155, 0.8568, 0.0516], ["As", 0.3876, 0.625, 0.0404], ["As", 0.6221, 0.3653, 0.0433], ["As", 0.8863, 0.1158, 0.0494], ["As", 0.6401, 0.8746, 0.0424], ["As", 0.8532, 0.6148, 0.0469], ["In", 0.0157, 0.2516, 0.0144], ["In", 0.2617, 0.9765, 0.0193], ["In", 0.9767, 0.7469, 0.0059], ["In", 0.2632, 0.4694, 0.0099], ["In", 0.4864, 0.2569, 0.9948], ["In", 0.779, 0.9916, 0.9969], ["In", 0.504, 0.7684, 0.9946], ["In", 0.7658, 0.4525, 0.9946], ["Ta", 0.3099, 0.5149, 0.8818], ["Al", 0.8641, 0.8654, 0.7733], ["Al", 0.5627, 0.6179, 0.8547], ["O", 0.0809, 0.6032, 0.7963], ["O", 0.5982, 0.2669, 0.5131], ["O", 0.2298, 0.9979, 0.9569], ["O", 0.9767, 0.4995, 0.5617], ["Al", 0.5191, 0.9556, 0.7804], ["O", 0.9427, 0.2573, 0.601], ["Al", 0.7045, 0.3963, 0.6267], ["O", 0.247, 0.7355, 0.8353], ["Al", 0.7795, 0.2198, 0.7153], ["Al", 0.3524, 0.9361, 0.9404], ["Al", 0.7681, 0.825, 0.686], ["O", 0.0508, 0.1516, 0.7913], ["Al", 0.1832, 0.0955, 0.7977], ["Al", 0.8218, 0.984, 0.5304], ["O", 0.2496, 0.1797, 0.9142], ["O", 0.2019, 0.7502, 0.7637], ["O", 0.3948, 0.443, 0.5908], ["Al", 0.8791, 0.3879, 0.7436], ["O", 0.908, 0.7221, 0.7947], ["Al", 0.1342, 0.8214, 0.5856], ["O", 0.2746, 0.2826, 0.6278], ["Al", 0.9115, 0.1322, 0.7837], ["Al", 0.0443, 0.7243, 0.7644], ["O", 0.5627, 0.5048, 0.7405], ["O", 0.2657, 0.8151, 0.6093], ["O", 0.1211, 0.2094, 0.9686], ["O", 0.8467, 0.5511, 0.9485], ["O", 0.5152, 0.9736, 0.7276], ["O", 0.2723, 0.1196, 0.7572], ["Al", 0.5455, 0.9075, 0.5446], ["O", 0.5924, 0.3749, 0.5936], ["O", 0.5576, 0.2166, 0.9423], ["O", 0.3979, 0.8811, 0.7991], ["O", 0.1023, 0.8241, 0.9036], ["Al", 0.1011, 0.0554, 0.5423], ["O", 0.8536, 0.7518, 0.6484], ["O", 0.592, 0.8297, 0.7843], ["O", 0.1652, 0.4972, 0.6995], ["O", 0.4396, 0.1916, 0.7157], ["Al", 0.5202, 0.1269, 0.9026], ["Al", 0.3738, 0.9161, 0.5975], ["O", 0.0502, 0.6315, 0.9697], ["O", 0.5499, 0.5285, 0.5327], ["Al", 0.8571, 0.1818, 0.632], ["Al", 0.6265, 0.126, 0.5296], ["O", 0.036, 0.8823, 0.6167], ["Al", 0.0705, 0.2859, 0.5826], ["O", 0.4888, 0.6037, 0.8062], ["O", 0.7951, 0.7793, 0.7364], ["Al", 0.2685, 0.4312, 0.6194], ["Al", 0.3208, 0.6931, 0.6313], ["O", 0.6746, 0.6542, 0.6273], ["O", 0.3967, 0.8707, 0.5454], ["Al", 0.4848, 0.4161, 0.6337], ["O", 0.3372, 0.3352, 0.9799], ["O", 0.37, 0.4634, 0.6652], ["Al", 0.4509, 0.4901, 0.7717], ["Al", 0.5105, 0.8504, 0.8969], ["Al", 0.8488, 0.6415, 0.7412], ["O", 0.5926, 0.7663, 0.5586], ["Al", 0.9279, 0.3184, 0.8721], ["Al", 0.9665, 0.5189, 0.8132], ["Al", 0.5545, 0.1047, 0.7059], ["O", 0.286, 0.3654, 0.8968], ["Al", 0.2497, 0.1412, 0.6158], ["O", 0.2271, 0.5784, 0.6191], ["O", 0.0299, 0.217, 0.8651], ["O", 0.3434, 0.8354, 0.9034], ["Al", 0.499, 0.8426, 0.703], ["Al", 0.2283, 0.3028, 0.9449], ["O", 0.0358, 0.0365, 0.9128], ["O", 0.9955, 0.4065, 0.7129], ["O", 0.8493, 0.1154, 0.8322], ["Al", 0.8173, 0.6121, 0.6444], ["O", 0.0902, 0.0411, 0.7101], ["O", 0.7791, 0.5805, 0.6979], ["Al", 0.2564, 0.8546, 0.804], ["O", 0.9245, 0.3997, 0.4844], ["O", 0.4316, 0.7547, 0.7386], ["O", 0.88, 0.1713, 0.6833], ["O", 0.8655, 0.2517, 0.7606], ["Al", 0.4748, 0.7462, 0.7914], ["Al", 0.0288, 0.4368, 0.5187], ["O", 0.6557, 0.5481, 0.8877], ["O", 0.8559, 0.9879, 0.8894], ["O", 0.1006, 0.3161, 0.5288], ["O", 0.5298, 0.0262, 0.5095], ["O", 0.2661, 0.5138, 0.83], ["O", 0.6066, 0.0397, 0.8102], ["Al", 0.8434, 0.6995, 0.8423], ["O", 0.2082, 0.7607, 0.4982], ["O", 0.9114, 0.872, 0.9669], ["O", 0.6406, 0.9068, 0.8741], ["O", 0.1336, 0.1499, 0.5825], ["O", 0.9643, 0.0358, 0.5279], ["O", 0.4522, 0.5531, 0.8831], ["O", 0.8869, 0.5679, 0.8559], ["O", 0.2768, 0.1134, 0.6678], ["O", 0.8697, 0.5134, 0.7714], ["Al", 0.0917, 0.2791, 0.8165], ["Al", 0.3482, 0.2514, 0.7529], ["O", 0.8694, 0.9317, 0.6814], ["O", 0.0018, 0.8574, 0.7509], ["Al", 0.2302, 0.0422, 0.7106], ["O", 0.4387, 0.1826, 0.8667], ["Al", 0.6487, 0.6534, 0.5332], ["Ta", 0.5805, 0.7688, 0.6221], ["O", 0.3123, 0.5853, 0.5312], ["Al", 0.3103, 0.231, 0.8697], ["O", 0.0983, 0.5459, 0.4947], ["O", 0.334, 0.912, 0.4682], ["Al", 0.4196, 0.5618, 0.5626], ["Al", 0.2797, 0.8788, 0.5157], ["O", 0.635, 0.6806, 0.4811], ["O", 0.7554, 0.3986, 0.5378], ["O", 0.2325, 0.6245, 0.9081], ["Al", 0.6548, 0.8151, 0.8314], ["Al", 0.6575, 0.0099, 0.6071], ["Al", 0.8331, 0.5027, 0.5616], ["O", 0.1292, 0.4117, 0.6017], ["O", 0.3311, 0.0472, 0.5935], ["O", 0.5525, 0.7724, 0.938], ["Al", 0.9365, 0.1137, 0.8827], ["O", 0.7823, 0.8892, 0.8183], ["O", 0.8783, 0.0114, 0.7584], ["O", 0.8884, 0.7747, 0.8841], ["Al", 0.227, 0.76, 0.8883], ["O", 0.2854, 0.6789, 0.6839], ["O", 0.1083, 0.6828, 0.5679], ["O", 0.442, 0.8067, 0.6543], ["O", 0.8185, 0.0479, 0.612], ["O", 0.4459, 0.6585, 0.6031], ["O", 0.265, 0.3062, 0.7118], ["O", 0.7592, 0.3704, 0.7142], ["O", 0.2889, 0.9131, 0.7136], ["O", 0.1812, 0.9651, 0.8162], ["O", 0.4778, 0.2746, 0.6466], ["Al", 0.5898, 0.2054, 0.6266], ["Al", 0.1394, 0.3701, 0.7256], ["Al", 0.1836, 0.6376, 0.5229], ["O", 0.6826, 0.9698, 0.5512], ["O", 0.1434, 0.353, 0.7758], ["O", 0.7069, 0.8783, 0.6259], ["O", 0.5167, 0.7598, 0.8529], ["O", 0.7788, 0.6232, 0.5459], ["Al", 0.6655, 0.481, 0.7078], ["O", 0.6668, 0.1518, 0.7301], ["Al", 0.3515, 0.2417, 0.6739], ["O", 0.8052, 0.4887, 0.6146], ["Ta", 0.7848, 0.4824, 0.8971], ["Al", 0.1482, 0.0983, 0.9351], ["O", 0.6644, 0.1273, 0.8878], ["O", 0.7267, 0.2585, 0.6365], ["Al", 0.0795, 0.5561, 0.6006], ["O", 0.6089, 0.4558, 0.6602], ["O", 0.7664, 0.1263, 0.5133], ["O", 0.989, 0.6458, 0.7234], ["O", 0.4713, 0.9932, 0.9175], ["O", 0.9715, 0.4249, 0.9063], ["Ta", 0.9608, 0.8825, 0.9117], ["Ta", 0.8819, 0.8942, 0.618], ["Al", 0.2937, 0.7773, 0.7216], ["O", 0.6061, 0.1362, 0.582], ["O", 0.9384, 0.4004, 0.9953], ["Ta", 0.0044, 0.4914, 0.9551], ["O", 0.7436, 0.1325, 0.9718], ["O", 0.986, 0.5751, 0.6426], ["O", 0.1677, 0.9243, 0.5478], ["Ta", 0.7209, 0.0284, 0.8476], ["Al", 0.9698, 0.976, 0.7167], ["O", 0.4077, 0.3561, 0.7805], ["O", 0.7336, 0.369, 0.9391], ["O", 0.5233, 0.9262, 0.5992], ["O", 0.1455, 0.0933, 0.4928], ["Al", 0.7257, 0.2174, 0.93], ["Al", 0.6115, 0.3861, 0.5418], ["O", 0.9917, 0.3843, 0.8278], ["Al", 0.2267, 0.6149, 0.7951], ["O", 0.8651, 0.8717, 0.5644], ["O", 0.5943, 0.0799, 0.6546], ["Al", 0.0295, 0.5387, 0.6909], ["O", 0.3214, 0.5594, 0.7546], ["O", 0.7933, 0.3689, 0.8613], ["O", 0.6252, 0.7981, 0.6848], ["O", 0.1519, 0.4286, 0.9591], ["O", 0.7025, 0.6827, 0.8349], ["Al", 0.3001, 0.5424, 0.7013], ["O", 0.3815, 0.8854, 0.9894], ["O", 0.8381, 0.9112, 0.4826], ["O", 0.8628, 0.2166, 0.9081], ["O", 0.2235, 0.2103, 0.8294]]}, "structure_after_r2scan": {"lattice_angstrom": [[12.219, 0.0, 0.0], [0.0, 12.219, 0.0], [0.0, 0.0, 33.172]], "sites_fractional": [["In", 0.9783, 0.0023, 0.464], ["In", 0.168, 0.2382, 0.4737], ["In", 0.9886, 0.5066, 0.4416], ["In", 0.2518, 0.7709, 0.4358], ["In", 0.4585, 0.0062, 0.4522], ["In", 0.782, 0.274, 0.4871], ["In", 0.5346, 0.5392, 0.4592], ["In", 0.7464, 0.7813, 0.4558], ["As", 0.125, 0.3687, 0.411], ["As", 0.351, 0.1602, 0.418], ["As", 0.102, 0.895, 0.4082], ["As", 0.3833, 0.6227, 0.4112], ["As", 0.6396, 0.375, 0.4238], ["As", 0.8665, 0.1447, 0.42], ["As", 0.611, 0.8944, 0.4111], ["As", 0.8604, 0.6444, 0.4099], ["In", 0.9933, 0.2417, 0.3679], ["In", 0.2546, 0.0133, 0.3697], ["In", 0.9993, 0.7525, 0.3652], ["In", 0.2538, 0.4974, 0.3674], ["In", 0.504, 0.2577, 0.3729], ["In", 0.7563, 0.0111, 0.3704], ["In", 0.506, 0.7551, 0.3663], ["In", 0.7431, 0.4952, 0.3692], ["As", 0.125, 0.125, 0.3223], ["As", 0.375, 0.375, 0.3223], ["As", 0.125, 0.625, 0.3223], ["As", 0.375, 0.875, 0.3223], ["As", 0.625, 0.125, 0.3223], ["As", 0.875, 0.375, 0.3223], ["As", 0.625, 0.625, 0.3223], ["As", 0.875, 0.875, 0.3223], ["In", 0.0, 0.0, 0.2763], ["In", 0.25, 0.25, 0.2763], ["In", 0.0, 0.5, 0.2763], ["In", 0.25, 0.75, 0.2763], ["In", 0.5, 0.0, 0.2763], ["In", 0.75, 0.25, 0.2763], ["In", 0.5, 0.5, 0.2763], ["In", 0.75, 0.75, 0.2763], ["As", 0.125, 0.375, 0.2302], ["As", 0.375, 0.125, 0.2302], ["As", 0.125, 0.875, 0.2302], ["As", 0.375, 0.625, 0.2302], ["As", 0.625, 0.375, 0.2302], ["As", 0.875, 0.125, 0.2302], ["As", 0.625, 0.875, 0.2302], ["As", 0.875, 0.625, 0.2302], ["In", 0.0, 0.25, 0.1842], ["In", 0.25, 0.0, 0.1842], ["In", 0.0, 0.75, 0.1842], ["In", 0.25, 0.5, 0.1842], ["In", 0.5, 0.25, 0.1842], ["In", 0.75, 0.0, 0.1842], ["In", 0.5, 0.75, 0.1842], ["In", 0.75, 0.5, 0.1842], ["As", 0.125, 0.125, 0.1381], ["As", 0.375, 0.375, 0.1381], ["As", 0.125, 0.625, 0.1381], ["As", 0.375, 0.875, 0.1381], ["As", 0.625, 0.125, 0.1381], ["As", 0.875, 0.375, 0.1381], ["As", 0.625, 0.625, 0.1381], ["As", 0.875, 0.875, 0.1381], ["In", 0.0064, 0.9934, 0.0951], ["In", 0.2618, 0.2399, 0.0953], ["In", 0.9926, 0.5076, 0.0932], ["In", 0.2597, 0.7364, 0.0916], ["In", 0.5113, 0.9933, 0.0906], ["In", 0.7529, 0.2437, 0.0909], ["In", 0.5044, 0.4972, 0.09], ["In", 0.7507, 0.7481, 0.0924], ["As", 0.1334, 0.3749, 0.0583], ["As", 0.3847, 0.123, 0.0466], ["As", 0.1143, 0.8526, 0.0501], ["As", 0.3858, 0.6203, 0.0386], ["As", 0.6197, 0.3606, 0.0418], ["As", 0.8856, 0.1119, 0.0481], ["As", 0.6401, 0.8717, 0.0417], ["As", 0.8507, 0.6078, 0.0459], ["In", 0.0183, 0.2454, 0.0132], ["In", 0.262, 0.9704, 0.0174], ["In", 0.9772, 0.7373, 0.0048], ["In", 0.2622, 0.4647, 0.006], ["In", 0.4863, 0.2499, 0.992], ["In", 0.7821, 0.9832, 0.9954], ["In", 0.5049, 0.7637, 0.9932], ["In", 0.7649, 0.4439, 0.9923], ["Ta", 0.3058, 0.5035, 0.8813], ["Al", 0.861, 0.8522, 0.7718], ["Al", 0.5586, 0.6051, 0.8532], ["O", 0.0776, 0.5901, 0.7947], ["O", 0.5938, 0.2554, 0.5113], ["O", 0.227, 0.9871, 0.9552], ["O", 0.971, 0.4904, 0.56], ["Al", 0.5151, 0.9422, 0.7791], ["O", 0.937, 0.2463, 0.5996], ["Al", 0.6989, 0.3857, 0.6252], ["O", 0.245, 0.7224, 0.8341], ["Al", 0.7747, 0.2063, 0.7146], ["Al", 0.3502, 0.9269, 0.9384], ["Al", 0.7655, 0.8131, 0.6852], ["O", 0.0486, 0.1384, 0.7888], ["Al", 0.1804, 0.0821, 0.7959], ["Al", 0.8179, 0.9749, 0.53], ["O", 0.2483, 0.1672, 0.9122], ["O", 0.1984, 0.7379, 0.7626], ["O", 0.3883, 0.4303, 0.5887], ["Al", 0.8755, 0.3743, 0.7419], ["O", 0.9047, 0.7092, 0.793], ["Al", 0.1304, 0.8094, 0.5841], ["O", 0.2679, 0.271, 0.6263], ["Al", 0.9094, 0.1187, 0.7818], ["Al", 0.0414, 0.711, 0.7628], ["O", 0.557, 0.4914, 0.7388], ["O", 0.2632, 0.8052, 0.6073], ["O", 0.1201, 0.2001, 0.9666], ["O", 0.8443, 0.5411, 0.9456], ["O", 0.5106, 0.9606, 0.7264], ["O", 0.2687, 0.1047, 0.7548], ["Al", 0.5407, 0.8963, 0.5433], ["O", 0.5876, 0.3697, 0.5915], ["O", 0.5555, 0.2083, 0.9393], ["O", 0.3939, 0.8689, 0.7978], ["O", 0.1012, 0.8132, 0.9018], ["Al", 0.0973, 0.0439, 0.5414], ["O", 0.8473, 0.7395, 0.6465], ["O", 0.5879, 0.8163, 0.7826], ["O", 0.1612, 0.4837, 0.6972], ["O", 0.4356, 0.1792, 0.7134], ["Al", 0.5175, 0.1169, 0.9002], ["Al", 0.3664, 0.9082, 0.5934], ["O", 0.0485, 0.6214, 0.9684], ["O", 0.5443, 0.5176, 0.5301], ["Al", 0.8506, 0.1708, 0.6304], ["Al", 0.6226, 0.1139, 0.5286], ["O", 0.0306, 0.869, 0.6145], ["Al", 0.0654, 0.2743, 0.582], ["O", 0.4852, 0.5903, 0.8047], ["O", 0.792, 0.7655, 0.7348], ["Al", 0.2632, 0.4205, 0.6182], ["Al", 0.3188, 0.6832, 0.6303], ["O", 0.6684, 0.6422, 0.626], ["O", 0.3921, 0.8603, 0.5422], ["Al", 0.4798, 0.4052, 0.6318], ["O", 0.3363, 0.3283, 0.9772], ["O", 0.365, 0.4522, 0.6633], ["Al", 0.4464, 0.4762, 0.7704], ["Al", 0.507, 0.8388, 0.8951], ["Al", 0.8455, 0.6278, 0.7402], ["O", 0.588, 0.7566, 0.5569], ["Al", 0.9267, 0.305, 0.8708], ["Al", 0.9639, 0.5054, 0.8116], ["Al", 0.5498, 0.091, 0.7048], ["O", 0.2835, 0.3521, 0.8944], ["Al", 0.2452, 0.1303, 0.6138], ["O", 0.224, 0.5685, 0.6168], ["O", 0.0269, 0.2027, 0.8629], ["O", 0.3421, 0.8238, 0.9021], ["Al", 0.495, 0.8289, 0.7022], ["Al", 0.2271, 0.292, 0.9426], ["O", 0.0329, 0.0249, 0.9114], ["O", 0.991, 0.3931, 0.7108], ["O", 0.847, 0.1014, 0.8301], ["Al", 0.8107, 0.6, 0.6436], ["O", 0.087, 0.0263, 0.7067], ["O", 0.7748, 0.5671, 0.6967], ["Al", 0.2528, 0.8413, 0.8031], ["O", 0.9217, 0.3896, 0.4818], ["O", 0.4272, 0.741, 0.7375], ["O", 0.872, 0.159, 0.6814], ["O", 0.862, 0.2383, 0.759], ["Al", 0.4705, 0.7329, 0.7905], ["Al", 0.0234, 0.4256, 0.5177], ["O", 0.651, 0.53, 0.8842], ["O", 0.8532, 0.9744, 0.8873], ["O", 0.0936, 0.3039, 0.5277], ["O", 0.5247, 0.0155, 0.5083], ["O", 0.2636, 0.5022, 0.8294], ["O", 0.6024, 0.0269, 0.8084], ["Al", 0.8409, 0.6871, 0.8409], ["O", 0.2047, 0.7491, 0.4955], ["O", 0.9104, 0.8613, 0.9655], ["O", 0.6373, 0.8953, 0.8721], ["O", 0.1279, 0.1385, 0.5812], ["O", 0.96, 0.0266, 0.5275], ["O", 0.4472, 0.544, 0.8822], ["O", 0.8841, 0.5551, 0.8538], ["O", 0.2753, 0.0986, 0.6651], ["O", 0.8664, 0.4995, 0.7699], ["Al", 0.0887, 0.266, 0.8147], ["Al", 0.3439, 0.2374, 0.7507], ["O", 0.8658, 0.9195, 0.6796], ["O", 0.9985, 0.8434, 0.7488], ["Al", 0.2272, 0.0281, 0.7082], ["O", 0.4367, 0.1725, 0.864], ["Al", 0.6428, 0.6436, 0.532], ["Ta", 0.5754, 0.7574, 0.6211], ["O", 0.3099, 0.5724, 0.5273], ["Al", 0.3078, 0.2195, 0.8675], ["O", 0.0955, 0.5333, 0.4933], ["O", 0.3269, 0.9044, 0.4655], ["Al", 0.4122, 0.5495, 0.561], ["Al", 0.2742, 0.8683, 0.5132], ["O", 0.6279, 0.6723, 0.4797], ["O", 0.7514, 0.3884, 0.5358], ["O", 0.2283, 0.6134, 0.9073], ["Al", 0.6516, 0.8031, 0.8298], ["Al", 0.6518, 0.9983, 0.6059], ["Al", 0.8278, 0.4935, 0.5602], ["O", 0.1246, 0.4014, 0.5995], ["O", 0.3234, 0.0388, 0.5886], ["O", 0.5513, 0.7621, 0.9362], ["Al", 0.9332, 0.1, 0.8809], ["O", 0.7781, 0.8773, 0.8161], ["O", 0.8758, 0.9982, 0.7563], ["O", 0.8877, 0.7627, 0.8821], ["Al", 0.2252, 0.7482, 0.8873], ["O", 0.2798, 0.6663, 0.6826], ["O", 0.1052, 0.6719, 0.5656], ["O", 0.4393, 0.7874, 0.654], ["O", 0.8126, 0.0365, 0.6099], ["O", 0.4403, 0.6469, 0.6004], ["O", 0.2597, 0.2918, 0.7098], ["O", 0.7549, 0.3566, 0.7126], ["O", 0.2863, 0.8991, 0.7102], ["O", 0.1767, 0.9516, 0.8144], ["O", 0.4718, 0.2629, 0.6438], ["Al", 0.5846, 0.1922, 0.6257], ["Al", 0.1356, 0.3577, 0.7239], ["Al", 0.1807, 0.6264, 0.5211], ["O", 0.677, 0.9606, 0.5495], ["O", 0.1388, 0.3411, 0.774], ["O", 0.701, 0.8664, 0.623], ["O", 0.5138, 0.7479, 0.851], ["O", 0.7738, 0.6123, 0.5425], ["Al", 0.6607, 0.4668, 0.7067], ["O", 0.6614, 0.1389, 0.7289], ["Al", 0.347, 0.229, 0.6718], ["O", 0.7989, 0.4789, 0.6128], ["Ta", 0.7817, 0.4686, 0.8947], ["Al", 0.1455, 0.0877, 0.9333], ["O", 0.6615, 0.1172, 0.8854], ["O", 0.7205, 0.2473, 0.6333], ["Al", 0.0763, 0.5456, 0.5993], ["O", 0.6038, 0.4426, 0.6592], ["O", 0.7623, 0.116, 0.5118], ["O", 0.9854, 0.6323, 0.7219], ["O", 0.4684, 0.9833, 0.9147], ["O", 0.9682, 0.4119, 0.9047], ["Ta", 0.9592, 0.8705, 0.9102], ["Ta", 0.8762, 0.882, 0.6163], ["Al", 0.2894, 0.7644, 0.7204], ["O", 0.5993, 0.1248, 0.5807], ["O", 0.9374, 0.3911, 0.9931], ["Ta", 0.002, 0.4818, 0.953], ["O", 0.7374, 0.1198, 0.9693], ["O", 0.9824, 0.5638, 0.641], ["O", 0.1624, 0.9117, 0.5455], ["Ta", 0.7172, 0.0166, 0.8456], ["Al", 0.9679, 0.9608, 0.7151], ["O", 0.4034, 0.3418, 0.7782], ["O", 0.7327, 0.3572, 0.9376], ["O", 0.5149, 0.9147, 0.5978], ["O", 0.1394, 0.0828, 0.4912], ["Al", 0.7226, 0.2061, 0.9278], ["Al", 0.6075, 0.3743, 0.5401], ["O", 0.9898, 0.3717, 0.8265], ["Al", 0.2235, 0.6019, 0.7942], ["O", 0.8594, 0.8601, 0.5626], ["O", 0.5895, 0.067, 0.6533], ["Al", 0.0252, 0.5256, 0.6891], ["O", 0.3165, 0.5461, 0.7533], ["O", 0.7921, 0.3553, 0.8592], ["O", 0.6225, 0.7908, 0.6833], ["O", 0.1505, 0.419, 0.956], ["O", 0.7, 0.6712, 0.8338], ["Al", 0.2956, 0.53, 0.6999], ["O", 0.3829, 0.8809, 0.9876], ["O", 0.8351, 0.9046, 0.481], ["O", 0.86, 0.2033, 0.9061], ["O", 0.2206, 0.1966, 0.8273]]}, "definitions": "The barrier for holes is the channel's valence edge less the insulator's, and that for electrons is the insulator's conduction edge less the channel's. By our own rule, the glass's valence edge passes over one filled level for every 20 anions, which in oxides usually puts it 0.2 to 0.7 eV under the highest, and with nitrogen can put it further. Its conduction edge passes over up to as many empty levels that are spread over fewer than ten atoms.", "run_times": ["r²SCAN and HSE06 on the channel's crystal in our DFT code (8 atoms): 52 s on 16 vCPUs (AMD EPYC).", "melt, quench and vibrations of the glass with PET-MAD, 6 runs (120 atoms): 1,662 to 2,682 s each on 4 vCPUs (AMD EPYC).", "r²SCAN relaxation of the glass in our DFT code, 6 runs (120 atoms): 97 to 299 s each on 16 vCPUs (AMD EPYC, Intel Xeon).", "levels of the glass in our DFT code, once with HSE06 and twice with dielectric-dependent PBE0, 6 runs (120 atoms): 149 to 371 s each on 16 vCPUs (AMD EPYC, Intel Xeon).", "melt and quench of the insulator on the channel with PET-MAD, 10 runs (282 atoms): 761 to 1,756 s each on 16 vCPUs (AMD EPYC, Intel Xeon).", "r²SCAN relaxation of the stack in our DFT code, 10 runs (282 atoms): 248 to 1,060 s each on 16 vCPUs (AMD EPYC, Intel Xeon)."]}